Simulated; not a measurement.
{"formula": "Mg2NiWO6", "space_group": "P2_1/c", "property": "band gap and magnetic moments under pressure", "method": {"name": "r²SCAN+U (U = 2.4 eV on Ni and 3 eV on W), from cells of slightly less and more volume with the shape and atoms relaxed, at 0 K", "program": "dft", "known_error": "In our tests of r²SCAN on nine mostly stiff crystals without moments, the gap's dE/d ln V was on average 1.0 eV from the measured one and its dE/dP 7 meV per GPa, though a soft crystal's error per GPa can be many times that, and those tests say nothing of a magnet's slopes."}, "notes": ["The slopes leave out spin–orbit coupling, which can change them.", "The remaining notes are on the crystal's structure and ground state.", "In our tests on oxides of divalent Mn or Ni, the gap in r²SCAN with a U was mostly too narrow, by up to 1.8 eV.", "r²SCAN+U can choose the wrong magnetic order, or give one to a crystal that really has none."], "caution": "Some of these results are doubtful; see the notes after them.", "structure": {"cell": {"a": 5.094, "b": 5.28, "c": 9.07, "beta": 123.79}, "sites": [["Mg", "4e", 0.2284, 0.0543, 0.7364], ["Ni", "2a", 0, 0, 0], ["W", "2d", 0.5, 0, 0.5], ["O", "4e", 0.131, 0.1765, 0.4452], ["O", "4e", 0.2504, 0.697, 0.4171], ["O", "4e", 0.3936, 0.0742, 0.2633]], "relaxed_in": "r²SCAN+U (U = 2.4 eV on Ni and 3 eV on W)", "starting_structure": "a calculated one from the Materials Project"}, "values": {"gap_slope_with_pressure_meV_per_GPa": -12.6, "gap_slope_with_log_volume_eV": 2.07, "least_direct_gap_slope_with_log_volume_eV": null, "log_moment_slope_with_log_volume": 0.04, "hydrostatic_bulk_modulus_GPa": 165}, "ground_state": {"method": "r²SCAN+U", "program": "dft", "energy_above_hull_meV_per_atom": 85, "band_gap_eV": 3.13, "band_gap_with_spin_orbit_eV": 3.03, "magnetic_order": "antiferromagnetic"}, "notes_on_the_results": {"notes": ["With 2% less and more volume (steps of 0.02 in ln V), and the shape and atoms relaxed, in the same magnetic order, the pressure changes by +3.44 and −3.15 GPa, which is a bulk modulus of 165 GPa. Each 1% of volume changes a by 0.38%, b by 0.19% and c by 0.43%, and the angles too.", "The r²SCAN+U gap changes by −43 meV when squeezed and by +39 meV when stretched, so dE/d ln V is 2.07 eV and dE/dP is −12.6 meV per GPa.", "The least direct gap changes by −42 meV when squeezed and by +29 meV when stretched. Those make no single slope. The squeezed side alone gives a dE/d ln V of 2.09 eV and the stretched side 1.44, and neither counts as a result.", "The integral of the spin density's size, which is 0.20 μB per atom, changes by −0.10% when squeezed and by +0.08% when stretched, so d ln m/d ln V is 0.04."]}, "run_times": {"this_property": ["r²SCAN+U relaxation in a fixed cell, 9 runs (40 atoms, 96 k-points, spin-polarised): from 1.8 min (2 steps) to 5.3 min (5 steps) on 16 vCPUs (Intel Xeon), summing to 27 min.", "r²SCAN+U single point with band energies, 3 runs (40 atoms, 96 k-points, spin-polarised): from 40 s to 2.0 min (both of those: bands at 56 k-points) on 16 vCPUs, summing to 4.3 min.", "Together these used 8.4 vCPU-hours."]}}